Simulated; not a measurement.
{"reaction": "BiMe2(OEt) → BiMe2 + OEt", "what": "Loss of OEt from ethoxodimethylbismuth as a radical, in the gas", "ligands": {"Me": "methyl", "OEt": "ethoxo"}, "about": "Each species is calculated as one uncharged molecule in vacuum, in its lowest form found, whatever its form in a real solid, liquid or vapour. Molecules are chosen to fill series, and some have never been made.", "series": ["Loss of OEt from MMe2(OEt) as a radical, in the gas", "Loss of X from BiMe2X as a radical, in the gas", "Loss of OEt from Bi(OEt)Z2 as a radical, in the gas"], "method": {"program": "The DFT code, in Gaussian basis sets, with all electrons and scalar relativity (X2C).", "structures": "Shapes, conformers and spins were searched with the learned potential OrbMol-v2. The lowest few of each spin were then relaxed in PBE0-D3(BJ), which also gave the harmonic vibrations. That used x2c-TZVPPall on C and H, and the energies' basis on other atoms.", "energies": "Single points on those structures, each with a search for lower electronic states, in x2c-TZVPPall (quadruple zeta from K on) with added diffuse functions, and with no counterpoise correction. Open shells are unrestricted, and so is a singlet where that lowers it. Each species has the spin that is lowest in ωB97M-V, which is the main method. ωB97M(2) is a double hybrid.", "CCSD(T)": "On restricted Hartree–Fock orbitals, in x2c-TZVPPall, plus MP2's change on going to x2c-QZVPPall with added diffuse functions. Hf to Hg instead have cc-pwCVTZ-PP and cc-pwCVQZ-PP, with core potentials. The valence is correlated, with any shells just under it, and the rest is frozen. It isn't extrapolated to a complete basis.", "thermal_terms": "An ideal gas at 1 bar, of rigid rotors with PBE0-D3(BJ)'s unscaled harmonic vibrations. The entropy of modes under about 100 cm⁻¹ is damped by Grimme's formula. Only one conformer counts, so entropies and free energies of floppy molecules are rough. All the methods share these terms, and the spin–orbit shift.", "charges_and_bond_orders": "Intrinsic charges and spin populations come from the DFT code's own form of intrinsic atomic orbitals, and bond orders are Wiberg–Mayer indices in similar orbitals.", "spin_orbit_coupling": "Its shift is that of self-consistent two-component PBE0, in a triple-zeta basis with spin–orbit core potentials on heavy atoms. A light degenerate radical has its first-order lowering instead, and a free F, Cl or Br atom has its hydride's shift plus that lowering (an atom's from the DFT code's built-in PBE atom)."}, "check_against_measurements": "This reaction counts as unchecked, as the check had too few cases like it. On 36 measured main-group bond enthalpies (nearly all to H, halogens or alkyls, and none of them to Ga or In), ωB97M-V is off by a mean of 10 kJ/mol (3.1%), and passes the marks that were set beforehand.", "check_of_the_search": "Of 139 random reactions that were searched again, with 2.5 times the effort and other random starts, 0 of 263 species and 2 of 32 saddles came out over 4 kJ/mol lower. The largest fall in a barrier was 41 kJ/mol (13%). The reaction enthalpies moved by a mean of 0.1 kJ/mol (0.04%). That leaves out 1 whose repeat hadn't ended.", "products_less_reactants": {"enthalpy_at_298_K_kJ_per_mol": {"ωB97M-V": 244.5, "PBE0-D3(BJ)": 234.9, "r²SCAN-D4": 233.4, "ωB97M(2)": 257.0, "CCSD(T)": 257.5}, "agreement": "The 5 values agree on its sign. They span 24 kJ/mol, or 10% of ωB97M-V's.", "its_parts_kJ_per_mol": {"ωB97M-V electronic energy": 268.1, "spin–orbit shift": -10.4, "PBE0-D3(BJ) zero-point energy": -14.8, "heating to 298 K": 1.5}, "PBE0-D3(BJ)_entropy_at_298_K_J_per_mol_K": 180, "ωB97M-V_Gibbs_energy_at_1_bar_kJ_per_mol": {"298 K": 191, "500 K": 153, "700 K": 115}, "D3(BJ)_dispersion's_part_of_PBE0's_value_kJ_per_mol": 11.6}, "the_broken_bond_in_PBE0-D3(BJ)": {"ligand": "OEt", "distances_Å": {"Bi–O": 2.078}, "bond_order": 0.73, "relaxed_force_constant_N_per_m": 254, "ligand's_intrinsic_charge_e": -0.49, "ligand's_Bader_charge_e": -0.61, "electronic_energy_to_part_the_unrelaxed_fragments_kJ_per_mol": 268, "their_relaxation_afterwards_kJ_per_mol": {"the rest": -1, "the ligand": -9}}, "ceilings_on_the_rate": {"method": "A rough ceiling, as no path was searched: the equilibrium constant, times the rate at which the two products would rejoin if every collision of hard spheres 5 Å across did so, and at most kT/h. A barrier to rejoining, a change of spin or the need to line up makes the real rate lower, perhaps by powers of ten. It's the forward rate alone, in the high-pressure limit, so a small molecule at a reactor's pressure can be far slower, and a surface far faster. The rates aren't checked against measurements, and an error of 10 kJ/mol changes one 8-fold at 300 °C. The methods share their entropies, whose error can be tenfold too, and isn't in the spread.", "200 °C": {"log10_of_the_rate_per_s": {"ωB97M-V": -7.6, "PBE0-D3(BJ)": -6.6, "r²SCAN-D4": -6.4, "ωB97M(2)": -9.0, "CCSD(T)": -9.1}, "spread_across_methods_in_powers_of_ten": 2.7, "in_ωB97M-V": {"set_by": "the products' parting", "ΔH_kJ_per_mol": 243, "log10_of_the_prefactor_of_exp(−ΔH/RT)_per_s": 19.2}}, "300 °C": {"log10_of_the_rate_per_s": {"ωB97M-V": -2.9, "PBE0-D3(BJ)": -2.0, "r²SCAN-D4": -1.9, "ωB97M(2)": -4.0, "CCSD(T)": -4.1}, "spread_across_methods_in_powers_of_ten": 2.2, "in_ωB97M-V": {"set_by": "the products' parting", "ΔH_kJ_per_mol": 242, "log10_of_the_prefactor_of_exp(−ΔH/RT)_per_s": 19.2}}, "400 °C": {"log10_of_the_rate_per_s": {"ωB97M-V": 0.4, "PBE0-D3(BJ)": 1.2, "r²SCAN-D4": 1.3, "ωB97M(2)": -0.6, "CCSD(T)": -0.6}, "spread_across_methods_in_powers_of_ten": 1.9, "in_ωB97M-V": {"set_by": "the products' parting", "ΔH_kJ_per_mol": 241, "log10_of_the_prefactor_of_exp(−ΔH/RT)_per_s": 19.1}}}, "species": [{"species": "BiMe2(OEt)", "name": "ethoxodimethylbismuth", "formula": "C4H11BiO", "spin": "singlet", "starts_relaxed": {"by the learned potential": 32, "by DFT, until clearly higher": 3}, "in_PBE0-D3(BJ)": {"bonds_to_the_centre": [{"ligand": "Me", "count": 2, "distances_Å": {"Bi–C": 2.249}, "bond_order": 0.93, "relaxed_force_constant_N_per_m": 180, "ligand's_intrinsic_charge_e": -0.25}, {"ligand": "OEt", "count": 1, "distances_Å": {"Bi–O": 2.078}, "bond_order": 0.73, "relaxed_force_constant_N_per_m": 254, "ligand's_intrinsic_charge_e": -0.49}], "angles_degrees": {"C–Bi–C": [93], "C–Bi–O": [97]}, "centre's_charge_e": {"intrinsic": 1.0, "Bader": 1.25}, "dipole_moment_D": 1.97, "highest_filled_level_eV": -7.01, "orbital_gap_eV": 6.38, "zero_point_energy_kJ_per_mol": 370.1, "entropy_at_298_K_J_per_mol_K": 432, "strongest_harmonic_infrared_bands_[cm⁻¹,km/mol]": [[476, 48], [592, 46], [1096, 60], [1140, 127], [2970, 46]], "atoms_Å": "Bi 0.000 0.000 0.000; C -1.597 -0.662 1.439; H -1.222 -0.616 2.460; H -1.904 -1.678 1.197; H -2.450 0.009 1.335; C 0.665 1.676 1.344; H 0.000 2.527 1.189; H 1.683 1.962 1.086; H 0.617 1.363 2.386; C 2.812 -2.619 2.079; C 1.743 -1.556 1.952; O 1.444 -1.371 0.594; H 2.463 -3.561 1.652; H 3.714 -2.316 1.544; H 3.068 -2.785 3.128; H 0.852 -1.866 2.517; H 2.101 -0.622 2.410"}}, {"species": "BiMe2", "name": "dimethylbismuth", "formula": "C2H6Bi", "spin": "doublet", "⟨S²⟩_in_ωB97M-V": 0.753, "starts_relaxed": {"by the learned potential": 16, "by DFT, until clearly higher": 1}, "in_PBE0-D3(BJ)": {"bonds_to_the_centre": [{"ligand": "Me", "count": 2, "distances_Å": {"Bi–C": 2.253}, "bond_order": 0.97, "relaxed_force_constant_N_per_m": 180, "ligand's_intrinsic_charge_e": -0.23}], "angles_degrees": {"C–Bi–C": [92]}, "centre's_charge_e": {"intrinsic": 0.46, "Bader": 0.62}, "centre's_intrinsic_spin_population": 1.03, "dipole_moment_D": 0.12, "highest_filled_level_eV": -5.34, "orbital_gap_eV": 3.03, "zero_point_energy_kJ_per_mol": 186.1, "entropy_at_298_K_J_per_mol_K": 333, "strongest_harmonic_infrared_bands_[cm⁻¹,km/mol]": [[478, 44], [803, 18], [1453, 11], [3060, 27], [3169, 14]], "atoms_Å": "Bi 0.000 0.000 0.000; C 0.480 -0.952 -1.985; H -0.381 -0.852 -2.646; H 0.712 -2.006 -1.841; H 1.336 -0.442 -2.425; C -0.292 2.024 -0.948; H -1.078 1.960 -1.699; H 0.639 2.332 -1.423; H -0.571 2.747 -0.183"}}, {"species": "OEt", "name": "ethoxyl radical", "formula": "C2H5O", "smiles": "CC[O]", "spin": "doublet", "⟨S²⟩_in_ωB97M-V": 0.754}], "run_times": ["search over shapes, conformers and spins, with the learned potential OrbMol-v2, 3 runs (8 to 17 atoms): 22 to 172 s each on 4 vCPUs (AMD EPYC).", "PBE0-D3(BJ) relaxations and vibrations, in the DFT code (17 atoms): 315 s on 8 vCPUs (AMD EPYC).", "single points in four functionals, with PBE0's charges and bond orders, in the DFT code (17 atoms): 154 s on 8 vCPUs (AMD EPYC).", "PBE0-D3(BJ) relaxations and vibrations, in the DFT code, 2 runs (8 to 9 atoms): 45 to 160 s each on 4 vCPUs (AMD EPYC).", "single points in four functionals, with PBE0's charges and bond orders, in the DFT code, 2 runs (8 to 9 atoms): 31 to 63 s each on 4 vCPUs (AMD EPYC).", "PBE0 single points without and with spin–orbit coupling, in the DFT code (17 atoms): 13 s on 8 vCPUs (AMD EPYC).", "CCSD(T) in a triple-zeta basis, and MP2 in a quadruple-zeta one, in the DFT code, 2 runs (9 to 17 atoms): 61 to 237 s each on 16 vCPUs (AMD EPYC).", "PBE0 single points without and with spin–orbit coupling, in the DFT code, 2 runs (8 to 9 atoms): 11 to 19 s each on 4 vCPUs (AMD EPYC).", "CCSD(T) in a triple-zeta basis, and MP2 in a quadruple-zeta one, in the DFT code (8 atoms): 27 s on 8 vCPUs (AMD EPYC).", "PBE0-D3(BJ) single points of the two unrelaxed fragments, in the DFT code (9 atoms): 14 s on 4 vCPUs (AMD EPYC)."]}